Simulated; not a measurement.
{"formula": "Co2NiGe", "space_group": "P4/mmm", "property": "magnetic ground state among collinear orders", "method": {"name": "r²SCAN", "program": "dft", "known_error": "On metals of V to Ni other than oxides and halides in our tests, it told rightly whether a magnet has a net moment or is an antiferromagnet in 82 of 96, made strong magnets' net moments 14% too large on average, and gave moments to 13 of 22 that have no magnetic order. Its competing phases and elements may have used any of our builds. Put on one zero, their energies agreed within 0.13 meV per atom in nine of ten, but about one magnetic run in fifty ended in another state."}, "notes": ["The moments are spins alone, and a site's is that within a sphere whose radius is about 0.4 of its atom's shortest bond.", "r²SCAN puts the magnetic metals Cr, Fe and Co too low in energy beside many of their compounds, so one that has been made can seem unstable, most of all where that element is among its competing phases.", "Plain r²SCAN's moments in the antiferromagnetic metals that we tested were about right where the measured ones are large, but 1 to 2 μB too high where those are about 2 μB or less. Plain r²SCAN also gives moments, small or large, to many metals that have no magnetic order."], "caution": "Some of these results are doubtful; see the notes after them.", "structure": {"cell": {"a": 3.483, "c": 3.757}, "sites": [["Co", "2e", 0, 0.5, 0.5], ["Ni", "1a", 0, 0, 0], ["Ge", "1c", 0.5, 0.5, 0]], "relaxed_in": "r²SCAN", "starting_structure": "a calculated one from the Alexandria database"}, "values": {"magnetic_order": "antiferromagnetic", "kind_of_order_is_decided_in_this_method": true, "net_moment_μB_per_formula_unit": 0.0, "site_moments_μB": {"Co": [1.66, -1.66]}, "list_of_orders": [{"order": "the ground state's order (spins opposed in none of the Co–Co pairs at 2.45 Å, none at 3.47 Å and all at 3.77 Å)", "energy_meV_per_magnetic_atom": -102}, {"order": "parallel spins", "energy_meV_per_magnetic_atom": 0}, {"order": "spins opposed in half of the Co–Co pairs at 2.45 Å, all at 3.47 Å and all at 3.77 Å", "energy_meV_per_magnetic_atom": 57}, {"order": "spins opposed in half of the Co–Co pairs at 2.45 Å, half at 3.47 Å and none at 3.77 Å", "energy_meV_per_magnetic_atom": 68}, {"order": "spins opposed in all of the Co–Co pairs at 2.45 Å, none at 3.47 Å and all at 3.77 Å (1.3 μB on Co)", "energy_meV_per_magnetic_atom": 194}]}, "ground_state": {"method": "r²SCAN", "program": "dft", "energy_above_hull_meV_per_atom": 57}, "notes_on_the_results": {"notes": ["By their coarse meshes of k-points, the list's energies can be several meV off.", "Spins are parallel out to 3.48 Å, and opposed in all of the Co–Co pairs at 3.76 Å and in all at 4.49 Å. The spins form alternating (001) layers, 3.8 Å apart.", "This is the lowest state found from ten collinear starts. The list's distances and energies, per Co, are from rougher runs with fewer k-points, on the structure relaxed from parallel spins. With the two compared states relaxed and with the full k-points, this state lies 104 meV per Co below parallel spins. The list leaves out further states, from +72 up."]}}